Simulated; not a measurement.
{"formula": "Cu2Fe2Ge4O13", "space_group": "P2_1/m", "property": "dielectric response", "method": {"name": "r²SCAN+U (U = 2.5 eV on Fe) finite displacements for the vibrations and the Born charges, by forces and Berry phases, and HSE06 perturbation theory for the electronic permittivity, at 0 K, in its magnetic order", "program": "dft", "known_error": "In our tests of this method on magnetic insulators in which HSE06 gave a value, most of them with a U, the electronic permittivity was typically 5% from the measured one (12 crystals, whose mean errors reached 10%), and the static one typically 7% (15, many measured at room temperature, whose mean errors reached 21%)."}, "notes": ["Perturbation theory here doesn't take r²SCAN with spin, so the electronic permittivity is HSE06's, on the same structure.", "The indices and the reflectance, at normal incidence, hold well below the gap and above the vibrations, and the polarisability is by Clausius and Mossotti's relation. A single permittivity is a mean over directions, and the single index and the reflectance follow from the mean electronic permittivity. The principal indices are listed lowest first, and the birefringence is their spread.", "Tensors have x along a and y in the plane of a and b, and a Born tensor is that of the atom at its site's listed position, with a row for each direction of the field. An element's sites are numbered in the structure's order.", "The listed frequencies are harmonic, at Γ and transverse, with each degenerate set given once. Stability away from Γ wasn't calculated.", "The remaining notes are on the crystal's structure and ground state.", "r²SCAN binds monovalent Cu in oxides too weakly against divalent Cu and the metal, by about 0.1 eV for each Cu atom in our test against measurement. So it makes Cu₂O unstable against CuO and Cu, though the real one is stable.", "r²SCAN+U can choose the wrong magnetic order, or give one to a crystal that really has none."], "caution": "The crystal's structure or ground state is in some doubt; see the notes after the results.", "structure": {"cell": {"a": 4.882, "b": 8.542, "c": 12.124, "beta": 96.1}, "sites": [["Cu", "4f", 0.0434, 0.0032, 0.1259], ["Fe", "4f", 0.0474, 0.5617, 0.3759], ["Ge", "2e", 0.3939, 0.25, 0.4882], ["Ge", "2e", 0.5078, 0.25, 0.7608], ["Ge", "2e", 0.598, 0.25, 0.0053], ["Ge", "2e", 0.6655, 0.25, 0.2524], ["O", "2e", 0.2072, 0.25, 0.6684], ["O", "2e", 0.3569, 0.25, 0.8878], ["O", "2e", 0.4305, 0.25, 0.347], ["O", "2e", 0.4376, 0.25, 0.1278], ["O", "2e", 0.7193, 0.25, 0.5651], ["O", "4f", 0.1317, 0.5797, 0.743], ["O", "4f", 0.2005, 0.5815, 0.997], ["O", "4f", 0.2081, 0.0748, 0.4966], ["O", "4f", 0.2839, 0.5836, 0.2471]], "relaxed_in": "r²SCAN+U (U = 2.5 eV on Fe)", "starting_structure": "a measured one from the Crystallography Open Database"}, "values": {"static_permittivity": 9.16, "electronic_permittivity": 3.72, "ionic_permittivity": 5.44, "refractive_index": 1.93, "principal_refractive_indices": [1.873, 1.902, 2.009], "birefringence": 0.135, "reflectance_below_the_gap": 0.101, "electronic_polarisability_Å3_per_formula_unit": 28.5, "static_permittivity_tensor": [[8.73, 0, -0.99], [0, 9.44, 0], [-0.99, 0, 9.3]], "electronic_permittivity_tensor": [[3.51, 0, -0.02], [0, 3.62, 0], [-0.02, 0, 4.03]], "born_charges_e": [{"site": "Cu", "mean": 1.85, "tensor": [[1.63, -0.08, -0.01], [-0.49, 1.37, -0.08], [0.05, -0.02, 2.55]]}, {"site": "Fe", "mean": 3.64, "tensor": [[3.11, -0.12, 0.05], [0.1, 3.7, -0.14], [-0.18, -0.03, 4.11]]}, {"site": "Ge1", "mean": 3.9, "tensor": [[4.08, 0, -0.43], [0, 3.61, 0], [0.29, 0, 4.01]]}, {"site": "Ge2", "mean": 3.55, "tensor": [[3.86, 0, 0.5], [0, 3.2, 0], [-0.06, 0, 3.6]]}, {"site": "Ge3", "mean": 3.34, "tensor": [[2.9, 0, -0.05], [0, 3.7, 0], [0.02, 0, 3.42]]}, {"site": "Ge4", "mean": 3.63, "tensor": [[3.38, 0, -0.35], [0, 4.06, 0], [-0.12, 0, 3.46]]}, {"site": "O1", "mean": -2.27, "tensor": [[-2.59, 0, -0.83], [0, -2.12, 0], [-0.67, 0, -2.09]]}, {"site": "O2", "mean": -1.86, "tensor": [[-1.66, 0, -0.25], [0, -1.31, 0], [-0.03, 0, -2.62]]}, {"site": "O3", "mean": -2.0, "tensor": [[-1.94, 0, 1.18], [0, -1.29, 0], [0.93, 0, -2.76]]}, {"site": "O4", "mean": -1.89, "tensor": [[-1.62, 0, 0.16], [0, -1.43, 0], [-0.03, 0, -2.61]]}, {"site": "O5", "mean": -2.22, "tensor": [[-2.51, 0, -0.74], [0, -2.18, 0], [-0.74, 0, -1.97]]}, {"site": "O6", "mean": -1.98, "tensor": [[-1.54, -0.62, 0], [-0.86, -2.38, -0.35], [-0.01, -0.27, -2.02]]}, {"site": "O7", "mean": -1.62, "tensor": [[-1.4, -0.44, 0.01], [-0.73, -1.84, -0.04], [-0.03, 0.01, -1.62]]}, {"site": "O8", "mean": -2.13, "tensor": [[-1.9, -0.74, 0.18], [-0.68, -2.26, -0.57], [0.19, -0.48, -2.22]]}, {"site": "O9", "mean": -1.86, "tensor": [[-1.85, -0.48, 0.16], [-0.74, -1.71, -0.1], [0.18, -0.15, -2.02]]}], "infrared_active_frequencies_cm-1": [44, 85, 91, 108, 119, 130, 139, 144, 150, 155, 158, 163, 186, 190, 199, 209, 228, 230, 243, 249, 250, 262, 268, 271, 287, 298, 301, 313, 323, 332, 344, 346, 348, 356, 383, 401, 424, 434, 456, 476, 490, 529, 550, 558, 574, 583, 600, 700, 705, 723, 729, 747, 754, 787, 793, 794, 799, 835, 840, 1008], "permittivity_that_each_adds": [0.03, 0.04, 0.06, 0.02, 0.05, 0.23, 0.02, 0.23, 0.13, 0.0, 0.05, 0.01, 0.0, 0.01, 0.01, 0.07, 0.16, 0.45, 0.18, 0.06, 0.17, 0.07, 0.05, 0.07, 0.22, 0.17, 0.02, 0.01, 0.13, 0.07, 0.06, 0.19, 0.17, 0.01, 0.18, 0.14, 0.07, 0.2, 0.1, 0.01, 0.56, 0.0, 0.03, 0.05, 0.01, 0.04, 0.04, 0.08, 0.32, 0.11, 0.01, 0.11, 0.03, 0.02, 0.02, 0.0, 0.03, 0.03, 0.0, 0.03], "other_optical_frequencies_cm-1": [80, 81, 94, 102, 103, 118, 128, 147, 152, 153, 160, 168, 171, 187, 188, 193, 199, 201, 221, 232, 236, 242, 245, 253, 258, 280, 292, 300, 314, 316, 321, 331, 335, 341, 349, 356, 365, 383, 416, 417, 447, 458, 473, 497, 497, 512, 550, 558, 581, 596, 703, 722, 737, 783, 785, 791, 807, 825, 829, 834, 854, 857, 1010], "highest_polar_longitudinal_frequency_cm-1": 1027}, "ground_state": {"method": "r²SCAN+U", "program": "dft", "energy_above_hull_meV_per_atom": 35, "magnetic_order": "antiferromagnetic"}, "notes_on_the_results": {"notes": ["Of the 5.44 that the ions add to the mean permittivity, 0.56 comes from the vibration at 490 cm⁻¹ (kinetic energy 82% O) and 0.45 from that at 230 cm⁻¹ (47% O, 34% Ge and 12% Cu). The lowest vibration that adds 0.1 or more is at 130 cm⁻¹ (49% Ge, 32% O and 11% Cu), and adds 0.23. The polar vibrations' mean frequency, weighted by what each adds and taken over inverse squares, is 248 cm⁻¹. That leaves out those under 91 cm⁻¹, which together add only 0.08.", "The lowest optical vibration's kinetic energy is 60% Cu and 31% O, and the highest one's 93% O.", "The structure's symmetry forbids piezoelectricity.", "For comparison, the crystal was relaxed again and calculated wholly in PBEsol, with a U of 7 eV on Cu and 3.5 eV on Fe. Its volume there is 0.1% larger. Its gap on the k-mesh is then 2.30 eV. That gives a mean electronic permittivity of 4.61 and a static one of 10.8, with the lowest vibration at 31 cm⁻¹. That relaxation, and any run in PBEsol with phonons or Berry phases, count in this record's times, but not in its values.", "The remaining notes are on the crystal's structure and ground state.", "The crystal has moments on Cu, which has no U, and in our tests on such compounds the gap in r²SCAN+U was typically a third of HSE06's."]}, "run_times": {"this_property": ["r²SCAN+U finite-difference Γ-point phonons with their ground state (84 atoms, 18 k-points, spin-polarised): 2.1 h on 16 vCPUs (Intel Xeon).", "r²SCAN+U single point with Berry-phase polarisation, 73 runs (84 atoms, 36 k-points, spin-polarised): 2.3 to 9.2 min each on 16 vCPUs (Intel Xeon), summing to 6.3 h.", "HSE06 single point (84 atoms, 4 k-points, spin-polarised): 2.3 min on 16 vCPUs (Intel Xeon).", "HSE06 DFPT permittivity and Born charges with their ground state (84 atoms, 4 k-points, further k-points of its own for the field's response, spin-polarised): 27 min on 32 vCPUs (Intel Xeon).", "PBEsol+U single point, 3 runs (84 atoms, spin-polarised): from 49 s (12 k-points) to 82 s (48 k-points) on 16 vCPUs (Intel Xeon), summing to 3.1 min.", "PBEsol+U search for the lowest filling of the orbitals (84 atoms, 4 k-points, spin-polarised, light settings): 5.6 min on 4 vCPUs (Intel Xeon).", "PBEsol+U relaxation (84 atoms, 12 k-points, spin-polarised, 6 steps): 81 s on 16 vCPUs (Intel Xeon).", "PBEsol+U single point with band energies, 2 runs (84 atoms, 48 k-points, spin-polarised): 4.4 min (bands at 50 k-points) and 5.8 min (bands at 36 k-points) on 16 vCPUs (Intel Xeon).", "PBEsol+U DFPT Γ-point phonons, permittivity and Born charges with their ground state (84 atoms, 18 k-points, further k-points of its own for the field's response, spin-polarised): 3.2 h on 16 vCPUs (Intel Xeon).", "Together these used 204 vCPU-hours."]}}